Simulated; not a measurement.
{"formula": "La2O3", "space_group": "Ia-3", "property": "relaxed structure and ground state", "method": {"name": "r²SCANh", "program": "dft", "in_general": "The crystal is relaxed with density functional theory in a plane-wave PAW code, using r²SCANh, a hybrid of r²SCAN with a tenth of exact exchange, with spin. DFT starts from a learned potential's guess (PET-MAD or PET-OMat) where that lies near the starting structure, and from the starting structure too where the guess goes far. A few collinear magnetic orders are tried wherever a moment survives, and the relaxation keeps the starting symmetry unless such an order lowers it. All this is at 0 K, for perfectly ordered crystals, without zero-point energy, spin–orbit coupling, a Hubbard U or long-range dispersion forces. Here r²SCAN relaxes each crystal first and searches its magnetic orders. r²SCANh then relaxes it again on a coarser k-mesh, and its energy is corrected to the usual mesh by the change that r²SCAN shows between the two. That leaves an error of about 2 meV per atom in an insulator, and up to 20 in a metal. Where both functionals give a crystal no moments and a gap of over 0.15 eV, and r²SCAN shows that the coarser mesh displaces its structure, that is corrected in the same way."}, "values": {"volume_Å3_per_atom": 18.35, "density_g_per_cm3": 5.9, "formation_energy_eV_per_atom": -3.709, "band_gap_eV": 4.67, "least_direct_gap_eV": 4.85, "magnetic_order": "none"}, "structure": {"cell": {"a": 11.365}, "sites": [["La", "8a", 0, 0, 0], ["La", "24d", 0.279, 0, 0.25], ["O", "48e", 0.1019, 0.1394, 0.6285]], "relaxed_in": "r²SCANh", "starting_structure": "a calculated one from the Materials Project", "before_relaxation": {"space_group": "Ia-3", "cell": {"a": 11.36}, "sites": [["La", "8a", 0, 0, 0], ["La", "24d", 0.2785, 0, 0.25], ["O", "48e", 0.1021, 0.1395, 0.6283]]}}, "measured": ["Measured at an unlisted temperature: a = 11.420 Å (Bommer, Zeitschrift für anorganische und allgemeine Chemie 241, 273, 1939; COD 1537842). Cells that old were often given in kX units, and so may be 0.2% too short. The relaxed volume is 1.4% smaller. Only the cell is compared, since that entry's coordinates are uncertain."], "notes_on_the_results": {"notes": ["Relaxed La₂O₃: space group Ia-3, 40 atoms in the primitive cell, 18.35 Å³ per atom, 5.90 g/cm³", "Neighbours: La1 has 6 O at 2.45 Å [LaO₆ octahedron, angles 78 to 102°]. La2 has 6 O (2 at 2.41, 2 at 2.42 and 2 at 2.50 Å). O has 4 La at 2.41 to 2.50 Å. The shortest La–La distance is 3.79 Å.", "Formation energy: −3.709 eV per atom, from double hcp La (space group P6_3/mmc) and O₂ molecules.", "Magnetism: no moments.", "r²SCAN had relaxed the crystal to 18.42 Å³ per atom.", "Band gap (r²SCANh): 4.67 eV, indirect, from H to Γ. The least direct gap is 4.85 eV, at Γ. On this structure r²SCAN's gap is 3.89 eV, and its least direct gap is 4.06 eV."]}, "run_times": {"this_calculation": ["The learned potential PET-MAD, first guess at the structure, which DFT may not use (40 atoms): 15 s on 4 vCPUs (AMD EPYC).", "r²SCAN single point, 3 runs (40 atoms): from 11 s to 13 s (both of those: 4×4×4 k-mesh) on 16 vCPUs, summing to 36 s.", "r²SCAN single point (40 atoms, 2×2×2 k-mesh): 17 s on 4 vCPUs (Intel Xeon).", "r²SCAN relaxation (40 atoms, 3×3×3 k-mesh, 6 steps): 13 s on 16 vCPUs (AMD EPYC).", "r²SCANh relaxation (40 atoms, 2×2×2 k-mesh, 4 steps): 61 s on 16 vCPUs (Intel Xeon).", "r²SCAN single point with band energies, 3 runs (40 atoms, 3×3×3 k-mesh): from 16 s (bands at 14 k-points) to 19 s (bands at 19 k-points) on 16 vCPUs, summing to 54 s.", "r²SCANh single point with band energies (40 atoms, 2×2×2 k-mesh, bands at 1 k-point): 40 s on 16 vCPUs (AMD EPYC).", "Together these used 57 vCPU-minutes."]}}